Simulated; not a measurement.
{"formula": "MoO3", "space_group": "Pnma", "property": "Seebeck coefficient against doping and temperature", "of": {"carriers": "electrons"}, "method": {"name": "Boltzmann equation at a constant relaxation time, on r²SCAN's bands with spin–orbit coupling and without rVV10", "program": "The DFT code and BoltzTraP2 26.3.1", "known_error": "In our only tests with gaps over 1 eV in r²SCAN, on three oxides and TiCoSb, whose gaps reach 2.2 eV, it fell short of all 14 measured coefficients, typically by a third. Our checks add no k-points between the lines that a note describes, so a value can occasionally be off by several times what they show, above all where many bands cross near an edge, as in a supercell."}, "notes": ["Each mass is that of one parabolic band with as many electrons and the same conductivity or Seebeck coefficient.", "While one sign of carrier conducts, the coefficient depends on how the relaxation time changes with energy, and not on its length. The second set of values has scattering in proportion to the density of states, which in doped crystals missed measurements by more, nearly always falling short, and sometimes had the wrong sign.", "The highest power factor is sought among the dopings of 10¹⁷ to 10²¹ per cm³ that give the coefficient the carriers' own sign, and leave the Fermi level within 0.5 eV of the gap.", "Doping only moves the Fermi level in the static crystal's bands, which is crude at 10²¹ per cm³. Phonon drag and polarons are left out, and whether the crystal can be so doped or so heated isn't calculated.", "The remaining notes are on the crystal's structure and ground state.", "A real form can lie above another if it is made at high pressure or temperature. DFT can also misrank two forms, as r²SCAN puts rutile above anatase, and hcp Co above bcc.", "The gap in r²SCAN+rVV10 is typically 20 to 30% too narrow, by our tests."], "caution": "Some of these results are doubtful; see the notes after them.", "values": {"net_doping_per_cm3": [1e+18, 1e+19, 1e+20, 1e+21], "seebeck_coefficient_microvolt_per_K": {"300 K": [-605, -407, -215, -65], "600 K": [-690, -492, -296, -116], "900 K": [-738, -540, -342, -155]}, "seebeck_coefficient_with_scattering_by_density_of_states_microvolt_per_K": {"300 K": [-567, -369, -173, -52], "600 K": [-647, -449, -254, -84], "900 K": [-694, -496, -299, -115]}, "seebeck_coefficient_by_axis_microvolt_per_K": {"a": {"300 K": [null, null, null, -59], "600 K": [-711, -514, -324, -195], "900 K": [-808, -610, -416, -239]}, "b": {"300 K": [-602, -404, -211, -60], "600 K": [-682, -484, -287, -104], "900 K": [-724, -525, -328, -138]}, "c": {"300 K": [-607, -409, -217, -67], "600 K": [-695, -497, -301, -122], "900 K": [-746, -547, -350, -164]}}, "conductivity_over_relaxation_time_1e18_per_ohm_m_s": {"300 K": [0.025, 0.25, 2.5, 23], "600 K": [0.024, 0.24, 2.4, 22], "900 K": [0.022, 0.22, 2.2, 21]}, "conductivity_over_relaxation_time_by_axis_1e18_per_ohm_m_s": {"a": {"300 K": [null, null, null, 0.034], "600 K": [4.2e-05, 0.00042, 0.0041, 0.044], "900 K": [5e-05, 0.0005, 0.005, 0.059]}, "b": {"300 K": [0.03, 0.3, 2.9, 25], "600 K": [0.027, 0.27, 2.6, 23], "900 K": [0.024, 0.24, 2.3, 21]}, "c": {"300 K": [0.046, 0.46, 4.6, 44], "600 K": [0.045, 0.45, 4.4, 43], "900 K": [0.043, 0.43, 4.3, 41]}}, "fermi_level_above_the_conduction_band_bottom_eV": {"300 K": [-0.12, -0.06, 0.01, 0.14], "600 K": [-0.29, -0.18, -0.05, 0.12], "900 K": [-0.49, -0.31, -0.13, 0.1]}, "conductivity_mass_in_electron_masses": {"300 K": [1.1, 1.1, 1.1, 1.2], "600 K": [1.2, 1.2, 1.2, 1.3], "900 K": [1.3, 1.3, 1.3, 1.4]}, "seebeck_mass_in_electron_masses": {"300 K": [2.4, 2.4, 2.4, 2.2], "600 K": [2.3, 2.3, 2.3, 2.2], "900 K": [2.2, 2.2, 2.2, 2.1]}, "highest_power_factor_over_relaxation_time_1e10_W_per_m_K2_s": {"300 K": 14, "600 K": 32, "900 K": 50}, "doping_at_that_power_factor_per_cm3": {"300 K": 3e+20, "600 K": 6e+20, "900 K": 1e+21}, "seebeck_coefficient_at_that_power_factor_microvolt_per_K": {"300 K": -133, "600 K": -157, "900 K": -158}, "gap_of_these_bands_eV": 2.32}, "structure": {"cell": {"a": 13.766, "b": 3.677, "c": 3.907}, "sites": [["Mo", "4c", 0.105, 0.25, 0.0779], ["O", "4c", 0.0889, 0.25, 0.5205], ["O", "4c", 0.2256, 0.25, 0.0345], ["O", "4c", 0.4338, 0.25, 0.4999]], "relaxed_in": "r²SCAN+rVV10", "starting_structure": "a measured one from the Crystallography Open Database"}, "ground_state": {"method": "r²SCAN+rVV10", "program": "dft", "energy_above_hull_meV_per_atom": 24, "magnetic_order": "none"}, "notes_on_the_results": {"notes": ["The bands have a gap of 2.32 eV, against a gap of 2.32 eV without spin–orbit coupling.", "The sums count the calculated bands' states within 1.2 eV of the band edges, with BoltzTraP2's limit on the Fermi function's argument (fd._FD_XMAX) set to 60. For the second set, our script finds the mean squared velocity at each energy in bins of 0.005 meV, on up to eight randomly shifted k-meshes.", "BoltzTraP2 interpolated the bands from 612 k-points that symmetry leaves distinct, and misses further points near the edges by about 1 meV. The crystal's lattice planes lie up to 13.8 Å apart, so each k-point near a band edge was put on a line of 16 across the zone, at right angles to those planes. As a check, the sums were repeated with lines of half as many, and with a Fourier series that is smoother from one line to the next, each time with other random shifts. That changes the given tables of Seebeck coefficients and conductivities by 5% or less, with a coefficient's size taken as at least 86 μV/K and at most 500. Any that it changes by over 5%, or doesn't give, is null, as is an axis's coefficient wherever its conductivity is. So is any mass or power factor that rests on one, or itself changes by over 10%, or whose best doping isn't settled.", "The values without an axis are for grains of all orientations side by side. It can conduct under 5% as well along a as it does at best, so the coefficient there is of little use.", "The remaining notes are on the crystal's structure and ground state.", "The crystal lies 24 meV per atom above another structure of this formula, in space group P2_1/c."]}, "run_times": {"this_property": ["r²SCAN single point, 2 runs (16 atoms): 5 s (50 k-points) and 10 s (196 k-points) on 4 vCPUs (AMD EPYC).", "r²SCAN single point with band energies (16 atoms, 50 k-points, bands at 67 k-points): 10 s on 16 vCPUs (Intel Xeon).", "r²SCAN single point with band energies (16 atoms, 50 k-points, bands at 8 k-points): 6 s on 4 vCPUs (AMD EPYC).", "r²SCAN+SOC single point with band energies, 5 runs (16 atoms, 50 k-points): from 55 s (bands at 47 k-points) to 6.2 min (bands at 228 k-points) on 16 vCPUs, summing to 16 min.", "BoltzTraP2, band interpolation and Boltzmann transport, 3 runs (16 atoms, 14 bands): from 23 s (335 irreducible k-points) to 38 s (612 irreducible k-points) on 4 vCPUs (AMD EPYC), summing to 96 s.", "Together these used 4.3 vCPU-hours."]}}